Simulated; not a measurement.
{"material": "amorphous La₀.₈Al₀.₂O₁.₂₉N₀.₁₄ on Si₃Ge", "family": "amorphous insulators on silicon, germanium and other cubic channels", "design": {"channel": "Si3Ge", "host": "La", "guest": "Al", "share": 0.2, "nitrogen": 0.1}, "what": "one cell of amorphous La₀.₈Al₀.₂O₁.₂₉N₀.₁₄", "formula": "Al8La32N6O51", "method": "Quenched from the melt with the learned potential PET-MAD, which also gave the vibrations, and relaxed with its cell in r²SCAN (our DFT code). The gap with vibrations is from one snapshot, so its difference from the gap at rest is noisy. A gap is at Γ. It passes over one filled level for every 20 anions, and up to as many empty ones that are spread over fewer than ten atoms. The optical permittivity is from r²SCAN in VASP.", "check_against_measurements": {"summary": "This method failed its check, against internal photoemission from one group on 12 channels and photoemission from seven groups on silicon. Between channels, a change in the insulator's conduction edge over the channel's valence edge was 0.68 eV off (root mean square), where 0.5 was allowed and predicting no change gives 0.70. A change of insulator was 0.69 eV off for electrons, against 0.64, and 0.87 for holes, against 0.92. Without silica, both were about twice as far off as predicting no change. Against internal photoemission, the conduction edges of insulators other than silica lay 0.5 eV too low on silicon, on average, and 0.5 eV too high on germanium. Barriers for holes were 0.7 eV too high on average, and Al₂O₃'s and HfO₂'s on silicon 0.9 to 2.3 eV too high. Nine of the alloy channels weren't compared, SiGe among them. The channel's gap, which the barrier for electrons subtracts, is unchecked, as are the density, the permittivity and the bonds.", "properties": {}}, "caveats": ["By our own rule, a cell is partly crystallised if its cations' strongest Bragg peak is over half a perfect crystal's. Glassy ones have 0.15 to 0.4 of it, and some lie between.", "The hybrid's gaps of these glasses can miss those of real films by about 2 eV either way. Silica's is 9.9 eV against a measured 8.9 (Afanas'ev and Stesmans, 2000)."], "quench_ps": 14.4, "partly_crystallised": false, "density_g_cm3": 5.787, "optical_permittivity_zz": 4.341, "gap_ev": {"r2scan": 3.035, "hse06": 3.892, "dielectric_dependent_pbe0": 4.471, "dielectric_dependent_pbe0_with_vibrations": 4.118}, "cations": {"Al": {"anions_around": 4.0, "median_bond_angstrom": 1.779}, "La": {"anions_around": 6.625, "median_bond_angstrom": 2.5}}, "largest_force_left_ev_angstrom": 0.026, "structure_from_learned_potential": {"lattice_angstrom": [[11.689, 0.0, 0.0], [0.0, 11.689, 0.0], [0.0, 0.0, 11.689]], "sites_fractional": [["Al", 0.0084, 0.2011, 0.9926], ["O", 0.0115, 0.3682, 0.2525], ["N", 0.0762, 0.5604, 0.4911], ["La", 0.4014, 0.5035, 0.781], ["La", 0.2917, 0.2099, 0.971], ["La", 0.8297, 0.3973, 0.142], ["La", 0.2352, 0.8815, 0.5898], ["La", 0.0468, 0.6221, 0.2396], ["O", 0.155, 0.8177, 0.9368], ["O", 0.6503, 0.2705, 0.0873], ["O", 0.0663, 0.3575, 0.6411], ["La", 0.3664, 0.8403, 0.2726], ["O", 0.9585, 0.7228, 0.0883], ["La", 0.9877, 0.7251, 0.8891], ["O", 0.5988, 0.7435, 0.8312], ["La", 0.8988, 0.394, 0.7683], ["La", 0.3944, 0.5728, 0.1127], ["O", 0.8767, 0.8921, 0.8908], ["Al", 0.1394, 0.498, 0.6262], ["La", 0.8622, 0.9518, 0.4474], ["O", 0.0584, 0.8317, 0.7087], ["O", 0.4977, 0.6512, 0.6326], ["La", 0.9672, 0.6941, 0.5952], ["O", 0.8662, 0.5523, 0.2789], ["La", 0.697, 0.5942, 0.9304], ["Al", 0.2428, 0.1259, 0.3538], ["O", 0.3275, 0.0543, 0.5968], ["O", 0.7638, 0.7635, 0.555], ["La", 0.756, 0.1969, 0.5674], ["Al", 0.5314, 0.3457, 0.0216], ["Al", 0.5877, 0.2896, 0.7641], ["O", 0.2905, 0.6046, 0.9183], ["La", 0.5088, 0.1156, 0.1769], ["O", 0.6221, 0.2447, 0.4224], ["Al", 0.2919, 0.7564, 0.913], ["La", 0.2397, 0.2603, 0.6578], ["O", 0.7595, 0.8424, 0.309], ["La", 0.9999, 0.1616, 0.2553], ["O", 0.8895, 0.2022, 0.0866], ["N", 0.2682, 0.3592, 0.8398], ["La", 0.6912, 0.6492, 0.2677], ["O", 0.8206, 0.6098, 0.7593], ["O", 0.6703, 0.0049, 0.089], ["O", 0.6478, 0.487, 0.1708], ["O", 0.0629, 0.0609, 0.9997], ["La", 0.1402, 0.4714, 0.9355], ["La", 0.5406, 0.3781, 0.3071], ["O", 0.3588, 0.7874, 0.4668], ["O", 0.3794, 0.1902, 0.347], ["N", 0.4094, 0.3209, 0.1173], ["O", 0.1653, 0.8004, 0.2433], ["O", 0.1985, 0.1261, 0.2065], ["La", 0.4932, 0.1037, 0.4878], ["O", 0.363, 0.4762, 0.307], ["La", 0.7302, 0.1443, 0.9498], ["La", 0.3759, 0.5841, 0.4721], ["O", 0.2273, 0.1035, 0.8029], ["N", 0.3962, 0.0245, 0.0445], ["O", 0.5878, 0.4355, 0.7296], ["O", 0.5022, 0.968, 0.3301], ["N", 0.3601, 0.8253, 0.7899], ["O", 0.1503, 0.232, 0.4097], ["O", 0.4852, 0.6945, 0.2612], ["O", 0.1156, 0.296, 0.0367], ["O", 0.8745, 0.4732, 0.9647], ["La", 0.0243, 0.0172, 0.7961], ["O", 0.6918, 0.7383, 0.0708], ["La", 0.5895, 0.8306, 0.4633], ["Al", 0.1003, 0.8931, 0.3405], ["O", 0.618, 0.0007, 0.852], ["La", 0.735, 0.8962, 0.7287], ["N", 0.2924, 0.4641, 0.6119], ["La", 0.2296, 0.3495, 0.2322], ["O", 0.5276, 0.1934, 0.6665], ["O", 0.8705, 0.0273, 0.6595], ["O", 0.8224, 0.3998, 0.579], ["La", 0.8354, 0.8797, 0.1233], ["O", 0.735, 0.2579, 0.7745], ["O", 0.5364, 0.8915, 0.6453], ["La", 0.427, 0.0333, 0.7788], ["O", 0.8907, 0.1604, 0.4214], ["O", 0.0694, 0.5655, 0.7496], ["O", 0.5259, 0.49, 0.9675], ["La", 0.2013, 0.9488, 0.0779], ["O", 0.9853, 0.9592, 0.2678], ["O", 0.1905, 0.5271, 0.1314], ["Al", 0.49, 0.7701, 0.7256], ["O", 0.043, 0.8385, 0.4663], ["O", 0.2143, 0.9812, 0.3898], ["La", 0.9836, 0.3822, 0.4513], ["O", 0.9539, 0.2125, 0.8547], ["O", 0.6811, 0.0055, 0.511], ["La", 0.6825, 0.556, 0.6031], ["O", 0.5884, 0.5413, 0.4258], ["O", 0.5235, 0.2533, 0.8966], ["La", 0.5452, 0.8711, 0.9973], ["O", 0.3623, 0.7749, 0.0527]]}, "structure_after_r2scan": {"lattice_angstrom": [[11.695, -0.364, 0.096], [-0.364, 11.853, 0.081], [0.096, 0.081, 11.523]], "sites_fractional": [["Al", 0.0024, 0.1936, 0.9933], ["O", 0.0134, 0.3731, 0.247], ["N", 0.0709, 0.5762, 0.486], ["La", 0.3974, 0.4913, 0.7724], ["La", 0.301, 0.2184, 0.9735], ["La", 0.8375, 0.4037, 0.1354], ["La", 0.2338, 0.8754, 0.5938], ["La", 0.0517, 0.6288, 0.2304], ["O", 0.1563, 0.7795, 0.9615], ["O", 0.6523, 0.2801, 0.0781], ["O", 0.0512, 0.3664, 0.6246], ["La", 0.3625, 0.8395, 0.2641], ["O", 0.9327, 0.7178, 0.0998], ["La", 0.9863, 0.7081, 0.8938], ["O", 0.5985, 0.7453, 0.8298], ["La", 0.901, 0.402, 0.7654], ["La", 0.412, 0.5692, 0.1124], ["O", 0.8716, 0.8705, 0.8869], ["Al", 0.1329, 0.5061, 0.6151], ["La", 0.8664, 0.959, 0.4503], ["O", 0.0609, 0.8267, 0.7185], ["O", 0.4913, 0.6484, 0.638], ["La", 0.9625, 0.6999, 0.5941], ["O", 0.8681, 0.5419, 0.2975], ["La", 0.7018, 0.6124, 0.9376], ["Al", 0.2504, 0.1255, 0.3403], ["O", 0.3136, 0.0579, 0.62], ["O", 0.7636, 0.7661, 0.5573], ["La", 0.7525, 0.1981, 0.5654], ["Al", 0.5376, 0.3528, 0.0145], ["Al", 0.5822, 0.2847, 0.7583], ["O", 0.3041, 0.5911, 0.9197], ["La", 0.5217, 0.1145, 0.1795], ["O", 0.6204, 0.2406, 0.422], ["Al", 0.2956, 0.7402, 0.925], ["La", 0.219, 0.2725, 0.632], ["O", 0.7617, 0.8478, 0.3111], ["La", 0.0039, 0.1682, 0.2526], ["O", 0.8856, 0.217, 0.0887], ["N", 0.2561, 0.3446, 0.8247], ["La", 0.7051, 0.6517, 0.2677], ["O", 0.8198, 0.6, 0.7619], ["O", 0.6811, 0.0108, 0.0914], ["O", 0.6543, 0.4981, 0.1589], ["O", 0.0149, 0.0456, 0.0194], ["La", 0.1412, 0.4628, 0.9393], ["La", 0.5436, 0.3763, 0.3094], ["O", 0.3489, 0.7854, 0.4663], ["O", 0.3895, 0.1914, 0.3452], ["N", 0.4114, 0.3397, 0.1115], ["O", 0.1566, 0.8064, 0.243], ["O", 0.2052, 0.1284, 0.1943], ["La", 0.4854, 0.0947, 0.4929], ["O", 0.374, 0.4753, 0.3069], ["La", 0.7356, 0.1504, 0.9465], ["La", 0.3845, 0.5915, 0.4654], ["O", 0.2188, 0.052, 0.8716], ["N", 0.4075, 0.0173, 0.0557], ["O", 0.5617, 0.4149, 0.6948], ["O", 0.5025, 0.9695, 0.3291], ["N", 0.3609, 0.8218, 0.8023], ["O", 0.1603, 0.2244, 0.4026], ["O", 0.4926, 0.7056, 0.2774], ["O", 0.1183, 0.2836, 0.0377], ["O", 0.9175, 0.4858, 0.9668], ["La", 0.0132, 0.0054, 0.8038], ["O", 0.6844, 0.7467, 0.0751], ["La", 0.5909, 0.8342, 0.4509], ["Al", 0.1037, 0.9011, 0.3415], ["O", 0.6212, 0.0045, 0.8529], ["La", 0.7257, 0.8979, 0.7237], ["N", 0.2811, 0.4628, 0.5965], ["La", 0.2313, 0.3557, 0.237], ["O", 0.5454, 0.1709, 0.6688], ["O", 0.8749, 0.0267, 0.6605], ["O", 0.8125, 0.4115, 0.5788], ["La", 0.8469, 0.8926, 0.1178], ["O", 0.7303, 0.2767, 0.7817], ["O", 0.5285, 0.8885, 0.6409], ["La", 0.4213, 0.0263, 0.7932], ["O", 0.8889, 0.1684, 0.4183], ["O", 0.0721, 0.5617, 0.748], ["O", 0.5413, 0.4914, 0.9495], ["La", 0.2009, 0.9584, 0.054], ["O", 0.9907, 0.9683, 0.276], ["O", 0.198, 0.5296, 0.1365], ["Al", 0.4843, 0.7683, 0.7282], ["O", 0.0451, 0.8503, 0.4738], ["O", 0.2282, 0.983, 0.3845], ["La", 0.9586, 0.4089, 0.4378], ["O", 0.9511, 0.2075, 0.8538], ["O", 0.6824, 0.0088, 0.5097], ["La", 0.6773, 0.5555, 0.605], ["O", 0.5948, 0.5404, 0.4222], ["O", 0.5097, 0.2583, 0.8926], ["La", 0.5512, 0.8727, 0.0025], ["O", 0.3726, 0.7619, 0.0593]]}, "run_times": ["r²SCAN and HSE06 on the channel's crystal in our DFT code (8 atoms): 120 s on 16 vCPUs (Intel Xeon).", "melt, quench and vibrations of the glass with PET-MAD, 6 runs (97 atoms): 1,445 to 1,793 s each on 4 vCPUs (AMD EPYC).", "r²SCAN relaxation of the glass in our DFT code, 6 runs (97 atoms): 278 to 640 s each on 16 vCPUs (AMD EPYC, Intel Xeon).", "levels of the glass in our DFT code, once with HSE06 and twice with dielectric-dependent PBE0, 6 runs (97 atoms): 256 to 972 s each on 16 vCPUs (AMD EPYC, Intel Xeon).", "melt and quench of the insulator on the channel with PET-MAD, 10 runs (213 atoms): 917 to 1,190 s each on 16 vCPUs (AMD EPYC, Intel Xeon).", "r²SCAN relaxation of the stack in our DFT code, 10 runs (213 atoms): 337 to 644 s each on 16 vCPUs (Intel Xeon)."]}